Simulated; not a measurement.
{"formula": "LuN", "space_group": "Fm-3m", "property": "relaxed structure and ground state", "method": {"name": "r²SCANh", "program": "dft", "in_general": "The crystal is relaxed with density functional theory in a plane-wave PAW code, using r²SCANh, a hybrid of r²SCAN with a tenth of exact exchange, with spin. DFT starts from a learned potential's guess (PET-MAD or PET-OMat) where that lies near the starting structure, and from the starting structure too where the guess goes far. A few collinear magnetic orders are tried wherever a moment survives, and the relaxation keeps the starting symmetry unless such an order lowers it. All this is at 0 K, for perfectly ordered crystals, without zero-point energy, spin–orbit coupling, a Hubbard U or long-range dispersion forces. Here r²SCAN relaxes each crystal first and searches its magnetic orders. r²SCANh then relaxes it again on a coarser k-mesh, and its energy is corrected to the usual mesh by the change that r²SCAN shows between the two. That leaves an error of about 2 meV per atom in an insulator, and up to 20 in a metal. Where both functionals give a crystal no moments and a gap of over 0.15 eV, and r²SCAN shows that the coarser mesh displaces its structure, that is corrected in the same way."}, "structure": {"cell": {"a": 4.742}, "sites": [["Lu", "4a", 0, 0, 0], ["N", "4b", 0.5, 0.5, 0.5]], "relaxed_in": "r²SCANh", "starting_structure": "a measured one from the Crystallography Open Database", "before_relaxation": {"space_group": "Fm-3m", "cell": {"a": 4.766}, "sites": [["Lu", "4a", 0, 0, 0], ["N", "4b", 0.5, 0.5, 0.5]]}}, "values": {"volume_Å3_per_atom": 13.33, "density_g_per_cm3": 11.77, "formation_energy_eV_per_atom": -2.071, "band_gap_eV": 0.83, "least_direct_gap_eV": 1.55, "magnetic_order": "none"}, "measured": ["Measured at an unlisted temperature: a = 4.766 Å (Wyckoff, Crystal Structures, volume 1, 1963; COD 9008670). The relaxed volume is 1.5% smaller."], "notes_on_the_results": {"notes": ["Relaxed LuN: space group Fm-3m, 2 atoms in the primitive cell, 13.33 Å³ per atom, 11.77 g/cm³", "Neighbours: Lu has 6 N at 2.37 Å and 12 Lu at 3.35 Å [LuN₆ octahedron]. N has 6 Lu at 2.37 Å.", "Formation energy: −2.071 eV per atom, from hcp Lu (space group P6_3/mmc, ferromagnetic in the lowest state that our search found in r²SCANh, unlike the real metal) and N₂ molecules.", "Magnetism: no moments.", "r²SCAN had relaxed the crystal to 13.29 Å³ per atom.", "Band gap (r²SCANh): 0.83 eV, indirect, from Γ to X. The least direct gap is 1.55 eV, at X. On this structure r²SCAN's gap is 0.21 eV, and its least direct gap is 0.90 eV."]}, "run_times": {"this_calculation": ["r²SCAN single point, 7 runs (2 atoms): from 4 s (7×7×7 k-mesh, spin-polarised) to 5 s (12×12×12 k-mesh) on 4 vCPUs (Intel Xeon), summing to 33 s.", "r²SCAN relaxation (2 atoms, 9×9×9 k-mesh, 4 steps): 4 s on 4 vCPUs (Intel Xeon).", "r²SCANh relaxation (2 atoms, 7×7×7 k-mesh, 5 steps): 8 s on 16 vCPUs (Intel Xeon).", "r²SCAN single point with band energies, 2 runs (2 atoms, 9×9×9 k-mesh): 3 s (bands at 5 k-points) and 5 s (bands at 145 k-points) on 4 vCPUs (Intel Xeon).", "r²SCANh single point (2 atoms, 8×8×8 k-mesh): 5 s on 16 vCPUs (Intel Xeon).", "Together these used 6.5 vCPU-minutes."]}}